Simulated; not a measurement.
{"formula": "CaMg14FeO16", "space_group": "Pmmm", "property": "electric field gradients and quadrupole couplings", "method": {"name": "r²SCAN+U (U = 2.5 eV on Fe)", "program": "dft", "known_error": "In our tests on 74 crystals, none a known magnet or with a U, 83 quadrupole couplings lay typically 10% from the measured ones, but small ones can be far off, and in four salts with nearly degenerate d orbitals Fe's Mössbauer splittings were mostly 1.6 to 3 times too large."}, "notes": ["The gradients are for atoms at rest. Vzz is the tensor's principal value of largest size. A coupling is the size of eQVzz/h, for the isotope's tabulated quadrupole moment Q (Stone, IAEA, INDC(NDS)-0833, 2021). A site's number counts its element's sites in the structure's order.", "The gradients are those of the magnetic state, whose order, uneven filling of the orbitals or slight distortion can give a site a gradient or an asymmetry that the structure's symmetry forbids. Where it makes a site's atoms differ, the largest is given. An NQR line leaves out the hyperfine field of that order, which would split it.", "The remaining notes are on the crystal's structure and ground state.", "In our tests on oxides, the gap in r²SCAN with a U missed measured ones by 0.5 eV on average, and was about as often too wide as too narrow.", "r²SCAN+U can choose the wrong magnetic order, or give one to a crystal that really has none."], "caution": "Some of these results are doubtful; see the notes after them.", "values": {"sites": {"Ca": {"Vzz_1e21_V_per_m2": -3.84, "asymmetry": 0.03, "isotope": "43Ca", "quadrupole_coupling_size_MHz": 3.79, "highest_NQR_line_MHz": 0.811}, "Mg1": {"Vzz_1e21_V_per_m2": -1.74, "asymmetry": 0.14, "Vzz_axis": "along c (towards a neighbouring O)", "isotope": "25Mg", "quadrupole_coupling_size_MHz": 8.38, "highest_NQR_line_MHz": 2.5}, "Mg2": {"Vzz_1e21_V_per_m2": -1.0, "asymmetry": 0.49, "Vzz_axis": "along c (towards a neighbouring O)", "isotope": "25Mg", "quadrupole_coupling_size_MHz": 4.81, "highest_NQR_line_MHz": 1.38}, "Mg3": {"Vzz_1e21_V_per_m2": 0.39, "asymmetry": 0.42, "Vzz_axis": "along a (towards a neighbouring O)", "isotope": "25Mg", "quadrupole_coupling_size_MHz": 1.87, "highest_NQR_line_MHz": 0.543}, "Mg4": {"Vzz_1e21_V_per_m2": -0.3, "asymmetry": 0.16, "Vzz_axis": "along b (towards a neighbouring O)", "isotope": "25Mg", "quadrupole_coupling_size_MHz": 1.46, "highest_NQR_line_MHz": 0.435}, "Mg5": {"Vzz_1e21_V_per_m2": 0.22, "asymmetry": 0.58, "Vzz_axis": "along a (towards a neighbouring O)", "isotope": "25Mg", "quadrupole_coupling_size_MHz": 1.06, "highest_NQR_line_MHz": 0.3}, "Mg6": {"Vzz_1e21_V_per_m2": 0.191, "asymmetry": 0.63, "Vzz_axis": "along a (towards a neighbouring O)", "isotope": "25Mg", "quadrupole_coupling_size_MHz": 0.921, "highest_NQR_line_MHz": 0.259}, "Mg7": {"Vzz_1e21_V_per_m2": -0.31, "asymmetry": 0.45, "Vzz_axis": "at 19° to its shortest bond (to O)", "isotope": "25Mg", "quadrupole_coupling_size_MHz": 1.48, "highest_NQR_line_MHz": 0.428}, "Fe": {"Vzz_1e21_V_per_m2": 13.7, "asymmetry": 0.24}, "O1": {"Vzz_1e21_V_per_m2": -5.86, "asymmetry": 0.0, "isotope": "17O", "quadrupole_coupling_size_MHz": 3.63, "highest_NQR_line_MHz": 1.09}, "O2": {"Vzz_1e21_V_per_m2": 0.66, "asymmetry": 0.18, "isotope": "17O", "quadrupole_coupling_size_MHz": 0.408, "highest_NQR_line_MHz": 0.122}, "O3": {"Vzz_1e21_V_per_m2": 1.94, "asymmetry": 0.38, "isotope": "17O", "quadrupole_coupling_size_MHz": 1.2, "highest_NQR_line_MHz": 0.35}, "O4": {"Vzz_1e21_V_per_m2": 0.34, "asymmetry": 0.98, "isotope": "17O", "quadrupole_coupling_size_MHz": 0.212, "highest_NQR_line_MHz": 0.056}, "O5": {"Vzz_1e21_V_per_m2": -1.21, "asymmetry": 0.48, "isotope": "17O", "quadrupole_coupling_size_MHz": 0.747, "highest_NQR_line_MHz": 0.215}, "O6": {"Vzz_1e21_V_per_m2": 0.72, "asymmetry": 0.57, "isotope": "17O", "quadrupole_coupling_size_MHz": 0.446, "highest_NQR_line_MHz": 0.127}, "O7": {"Vzz_1e21_V_per_m2": -2.62, "asymmetry": 0.12, "isotope": "17O", "quadrupole_coupling_size_MHz": 1.62, "highest_NQR_line_MHz": 0.485}, "O8": {"Vzz_1e21_V_per_m2": 0.33, "asymmetry": 0.67, "isotope": "17O", "quadrupole_coupling_size_MHz": 0.206, "highest_NQR_line_MHz": 0.058}, "O9": {"Vzz_1e21_V_per_m2": -0.195, "asymmetry": 0.63, "isotope": "17O", "quadrupole_coupling_size_MHz": 0.12, "highest_NQR_line_MHz": 0.034}}}, "structure": {"cell": {"a": 4.289, "b": 8.482, "c": 8.532}, "sites": [["Ca", "1a", 0, 0, 0], ["Mg", "1c", 0, 0, 0.5], ["Mg", "1g", 0, 0.5, 0.5], ["Mg", "2o", 0.5, 0.2558, 0], ["Mg", "2p", 0.5, 0.2513, 0.5], ["Mg", "2s", 0.5, 0, 0.2561], ["Mg", "2t", 0.5, 0.5, 0.2502], ["Mg", "4u", 0, 0.2536, 0.2552], ["Fe", "1e", 0, 0.5, 0], ["O", "1b", 0.5, 0, 0], ["O", "1d", 0.5, 0, 0.5], ["O", "1f", 0.5, 0.5, 0], ["O", "1h", 0.5, 0.5, 0.5], ["O", "2m", 0, 0.2622, 0], ["O", "2n", 0, 0.2511, 0.5], ["O", "2q", 0, 0, 0.2635], ["O", "2r", 0, 0.5, 0.2601], ["O", "4v", 0.5, 0.25, 0.2495]], "relaxed_in": "r²SCAN+U (U = 2.5 eV on Fe)", "starting_structure": "a calculated one from the Materials Project"}, "ground_state": {"method": "r²SCAN+U", "program": "dft", "energy_above_hull_meV_per_atom": 42, "magnetic_order": "antiferromagnetic"}, "notes_on_the_results": {"notes": ["Where the asymmetry is near 1, Vzz's sign and axis say little.", "The remaining notes are on the crystal's structure and ground state.", "The lowest calculated mixture of competing phases rests on the fitted energy of Fe, with which that metal's compounds are usually off by 0.1 eV for each of its atoms, and seldom by over 0.3. Alloys and other metal-rich compounds of Fe are left out in r²SCAN+U, and one of them might lower the mixture.", "The electrons with a U may settle in several states, and this is the lowest that a search found in this cell."]}, "run_times": {"this_property": ["r²SCAN+U single point with electric field gradients (64 atoms, 81 k-points, spin-polarised): 48 s on 16 vCPUs (AMD EPYC)."]}}